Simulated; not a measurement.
{"series": "α-In₂Se₃-type In₂Te₃ (fourfold side down) on one layer, antiparallel, on a common lattice", "what_changes": "the lower layer", "about": "These values are gathered from the members' own records, and the series may have further members that aren't given here. A pair of members is compared in the methods that have both. The methods disagree on it if two put it in opposite orders, each by more than any stated margin, and it's otherwise too close to tell if one is within that margin. Signs are counted likewise. A percentage is null where the mean size is within the margin. Agreement between methods doesn't show that they're right.", "quantities": [{"quantity": "the size of the change in the potential's step between the two hollow stackings, in mV"}, {"quantity": "the barrier to sliding out of the lower hollow, in meV per cell"}, {"quantity": "the binding energy, in meV/Å²"}, {"quantity": "the spacing in the lower hollow, in Å", "methods_and_checks": ["Plane-wave PAW DFT in VASP, for free-standing layers with static nuclei, each in its method's own structure. Any values in HSE06 or the RPA are instead single points on the r²SCAN+rVV10 structures. Each layer's type of structure is assumed, and it may never have been made in that form. r²SCAN+rVV10's steps are 10% off measured ones in bilayers and 20% in thicker stacks, for BN and dichalcogenides. It puts MoS₂'s above those of WS₂, MoSe₂ and WSe₂, where the one study of all four puts it lowest. Barriers, binding energies and gaps weren't checked against measurements, and the one wall's width that was is 51% too large. "], "members": [{"member": "α-In₂Se₃-type In₂Te₃ (fourfold side down)", "note": "In r²SCAN+rVV10, rev-vdW-DF2, rev-vdW-DF2 with spin–orbit coupling, optB86b-vdW and LDA a gap is under 0.15 eV, or closed. So small a gap is rough, since the k-mesh and the smearing can move it by a few hundredths of an eV or more. Its own record lists a doubt.", "r²SCAN+rVV10": 3.303}, {"member": "α-In₂Se₃-type In₂Te₃ (fourfold side up)", "note": "Its own record lists a doubt.", "r²SCAN+rVV10": 3.38}], "agreement": {"margin": 0.005, "all methods": {"on_each_member's_sign": {"agree": 2, "disagree": 0}, "on_each_pair's_order": {"agree": 1, "disagree": 0}}}}, {"quantity": "the gap in the hollow that is lower in r²SCAN+rVV10, in eV", "methods_and_checks": ["Plane-wave PAW DFT in VASP, for free-standing layers with static nuclei, each in its method's own structure. Any values in HSE06 or the RPA are instead single points on the r²SCAN+rVV10 structures. Each layer's type of structure is assumed, and it may never have been made in that form. r²SCAN+rVV10's steps are 10% off measured ones in bilayers and 20% in thicker stacks, for BN and dichalcogenides. It puts MoS₂'s above those of WS₂, MoSe₂ and WSe₂, where the one study of all four puts it lowest. Barriers, binding energies and gaps weren't checked against measurements, and the one wall's width that was is 51% too large. "], "members": [{"member": "α-In₂Se₃-type In₂Te₃ (fourfold side down)", "note": "In r²SCAN+rVV10, rev-vdW-DF2, rev-vdW-DF2 with spin–orbit coupling, optB86b-vdW and LDA a gap is under 0.15 eV, or closed. So small a gap is rough, since the k-mesh and the smearing can move it by a few hundredths of an eV or more. Its own record lists a doubt.", "r²SCAN+rVV10": 0.04, "HSE06": 0.312}, {"member": "α-In₂Se₃-type In₂Te₃ (fourfold side up)", "note": "Its own record lists a doubt.", "r²SCAN+rVV10": 0.79, "HSE06": 1.048}]}]}